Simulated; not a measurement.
{"material": "amorphous HfSiO₄", "defect": "S in place of Hf", "method": "These results are calculated by density functional theory, in the hybrid HSE06 unless a key names another functional. The film is modelled by 6 periodic cells, with no surface, which were chosen from 8 for a low energy, a wide gap and few dangling bonds. First the learned potential PET-MAD-S 1.6 quenched them from the melt at about 70 K/ps, with springs to keep hot anions from pairing. r²SCAN then aged each by keeping whichever of over 100 local disturbances lowered it, and r²SCAN+rVV10 relaxed it to zero stress. Plain r²SCAN then relaxed its atoms once more. Each site is a random Hf atom of a cell. The film only relaxes about the defect, and isn't melted or annealed with it, so an impurity that was there during growth may be bonded otherwise. Our plane-wave PAW DFT code relaxed each charge at fixed volume and spin, first in r²SCAN (500 eV) from distorted starts and from the neighbouring charges' structures, and then in HSE06 (450 eV) from the best of those, at Γ. Spin–orbit coupling and zero-point motion are left out. Charged cells have Kumagai and Oba's correction, and vertical levels that of Gake et al., both in our own code, with the film's dielectric constants from perturbation theory in r²SCAN, at Γ in one to three of its cells.", "known_error": "In our tests, mostly on vacancies, H and main-group guests in oxides and nitrides, a site's thermodynamic level in HSE06 moved by 0.05 eV in VASP at the same structures (root mean square), by 0.2 in a cell four times as large, and by 0.2 with 60% more starts, which moved a mean of six sites by 0.1. Most hardly moved, and a few by 1 eV or more. Those starts moved HSE06's vertical levels by 0.4 eV, and formation energies in both HSE06 and r²SCAN by 0.2, apart from two sites in Si₃N₄. Where we compared them, HSE06's gaps of such cells lay from about 1.5 eV under measured ones (SiO₂ and AlN) to about 1 over (Nb₂O₅), so whether a level near an edge is in a real film's gap isn't settled.", "check_against_measurements": "In HSE06, eleven vertical levels in amorphous oxides were 0.9 eV from measured absorption, photoemission and detrapping energies (root mean square), which misses our bar of 0.6, though an absorption also has the attraction that these leave out. The error in a change was 1.2 eV, against 2.1 for predicting none. HSE06's thermodynamic levels in two silicate glasses failed against redox potentials in melts: under 80% of pairs were in order, and changes were worse than predicting none. A melt compensates each charge and these cells don't, and the errors follow the defect's charge, by about 1 eV for each unit.", "definitions": "A level is the Fermi level at which two relaxed charges are equal in energy, whatever barrier lies between them. A vertical level keeps the atoms of its first charge, and has no attraction between electron and hole. Each method's edges are its own highest filled and lowest empty levels of the same cell with nothing added. They can be tail states, and they and the film's own traps can lie on the miscoordinated atoms that a fast quench leaves. U is the level at which a charge gains an electron less that at which it loses one. It is given only at sites where every carrier is on or beside the defect, and the spin on the S changes in both steps with no bond between anions made or broken, so its mean needn't be the difference of the mean levels. A carrier counts as spread if under about half of it lies in a sphere of 15 atoms' volume. So small a cell can't hold a shallow, hydrogen-like state. A state with no unpaired electron is spin-restricted. Each method has its own state of each charge, which is the lowest that it found, except that one with a spread carrier has to be 0.7 eV lower to count, and one with a carrier trapped elsewhere 0.5 eV. Charges that weren't tried can be lower, as the film itself can trap further carriers. A bond is any contact within 0.45 Å of the covalent radii's sum that no third atom bridges at over 80°. Formation energies have the Fermi level at the method's own valence edge, and exchange atoms with orthorhombic S₈ and hcp Hf. They leave out what the glass itself gained, where undoing the defect shows a gain. If the S held all the change, its formal valence would be the charge plus 4. An atom's spin or share is that in its Voronoi cell.", "charges_tried": ["+2", "+1", "0", "−1"], "site": "5 of 6", "place_angstrom": [3.52, 7.93, 1.06], "bonds_of_the_Hf_that_was_there_in_r2scan": "O at 1.91, O at 1.99, O at 2.00, O at 2.05, O at 2.40, O at 2.77 Å", "the_host_cells_atoms_by_number_of_bonds_in_r2scan": {"Hf": {"5": 5, "6": 9, "7": 4}, "O": {"2": 40, "3": 29, "4": 3}, "Si": {"4": 18}}, "structure_before_relaxing_made_from_the_r2scan_host": {"lattice_angstrom": [[11.917, 0.089, -0.048], [0.1, 10.959, -0.023], [-0.044, -0.022, 11.707]], "positions_angstrom": {"Hf1": [8.77, 1.28, 11.3], "Hf2": [5.63, 10.28, 0.23], "Hf3": [7.26, 10.35, 9.0], "Hf4": [11.68, 1.98, 4.82], "Hf5": [3.83, 9.63, 4.35], "Hf6": [6.43, 8.06, 6.2], "Hf7": [4.87, 8.41, 9.19], "Hf8": [7.52, 6.52, 8.94], "Hf9": [10.15, 3.34, 2.2], "Hf10": [7.11, 8.44, 2.9], "Hf11": [7.24, 3.29, 9.19], "Hf12": [11.33, 5.19, 5.19], "Hf13": [0.29, 3.2, 10.49], "Hf14": [1.76, 10.79, 9.39], "Hf15": [8.92, 8.49, 11.28], "Hf16": [0.06, 0.48, 0.44], "Hf17": [10.35, 4.05, 7.98], "O18": [3.36, 3.97, 8.41], "O19": [3.06, 6.53, 9.05], "O20": [10.43, 0.71, 10.25], "O21": [10.52, 1.32, 3.08], "O22": [12.01, 10.23, 8.63], "O23": [5.75, 6.94, 8.07], "O24": [9.33, 9.65, 9.22], "O25": [10.73, 4.71, 10.14], "O26": [1.11, 6.04, 4.98], "O27": [8.04, 8.33, 4.79], "O28": [8.25, 10.84, 2.82], "O29": [1.53, 7.56, 7.08], "O30": [10.36, 8.79, 5.96], "O31": [9.82, 6.41, 4.9], "O32": [5.85, 2.89, 10.71], "O33": [8.52, 4.91, 8.46], "O34": [10.9, 3.3, 6.06], "O35": [6.68, 6.6, 2.67], "O36": [0.69, 7.6, 9.62], "O37": [2.1, 0.93, 7.92], "O38": [6.04, 6.36, 5.38], "O39": [10.88, 8.17, 11.49], "O40": [10.05, 0.55, 7.5], "O41": [5.52, 9.01, 1.8], "O42": [1.62, 1.9, 5.44], "O43": [7.21, 8.32, 9.88], "O44": [6.12, 0.85, 1.35], "O45": [4.07, 4.96, 10.86], "O46": [11.17, 2.48, 0.46], "O47": [8.79, 6.39, 10.75], "O48": [5.72, 9.12, 4.58], "O49": [7.51, 0.25, 7.24], "O50": [1.34, 0.48, 1.91], "O51": [11.59, 3.72, 3.56], "O52": [8.39, 8.41, 1.4], "O53": [8.7, 1.75, 5.4], "O54": [8.72, 2.66, 7.79], "O55": [5.89, 9.38, 7.68], "O56": [8.45, 2.06, 1.49], "O57": [3.17, 10.62, 5.87], "O58": [5.26, 4.59, 3.55], "O59": [1.71, 7.49, 0.34], "O60": [3.64, 10.64, 0.53], "O61": [10.53, 9.63, 3.43], "O62": [11.61, 11.06, 5.31], "O63": [3.98, 2.03, 6.62], "O64": [7.8, 10.4, 11.31], "O65": [11.17, 5.58, 7.12], "O66": [5.84, 3.29, 7.88], "O67": [8.3, 7.44, 7.07], "O68": [1.64, 4.57, 10.28], "O69": [4.63, 8.21, 11.17], "O70": [11.74, 2.81, 8.69], "O71": [3.7, 0.37, 3.22], "O72": [0.91, 9.76, 11.18], "O73": [3.19, 7.84, 5.03], "O74": [5.96, 4.7, 0.99], "O75": [5.39, 10.35, 9.91], "O76": [4.39, 4.5, 6.05], "O77": [10.21, 10.81, 1.0], "O78": [7.63, 1.3, 9.68], "O79": [8.87, 3.71, 3.67], "O80": [2.84, 9.01, 8.9], "O81": [6.82, 2.05, 3.62], "O82": [2.78, 9.19, 2.49], "O83": [6.51, 5.19, 10.09], "O84": [8.66, 3.46, 10.85], "O85": [9.91, 4.9, 1.0], "O86": [6.94, 3.88, 5.46], "O87": [0.75, 8.63, 4.77], "O88": [1.23, 1.33, 10.74], "O89": [4.13, 6.35, 1.94], "Si90": [8.7, 1.27, 6.96], "Si91": [7.29, 1.24, 2.34], "Si92": [7.84, 2.89, 4.58], "Si93": [0.51, 8.15, 11.15], "Si94": [2.66, 1.13, 6.41], "Si95": [5.55, 4.38, 11.16], "Si96": [5.65, 4.84, 5.11], "Si97": [10.5, 10.73, 8.84], "Si98": [9.23, 7.66, 5.71], "Si99": [9.9, 10.86, 2.62], "Si100": [9.46, 4.92, 11.15], "Si101": [11.31, 9.56, 4.89], "Si102": [1.93, 7.63, 8.61], "Si103": [4.38, 3.44, 7.26], "Si104": [5.5, 5.56, 2.29], "Si105": [2.92, 10.8, 1.99], "Si106": [3.04, 4.97, 9.63], "Si107": [1.69, 7.47, 5.45], "S108": [3.52, 7.93, 1.06]}}, "gap_in_hse06_ev": 5.92, "gap_in_r2scan_ev": 4.71, "levels": [{"charges": "+2/+1", "above_valence_edge_in_hse06_ev": 3.6, "below_conduction_edge_in_hse06_ev": 2.32, "above_valence_edge_in_r2scan_ev": 2.49}, {"charges": "+1/0", "above_valence_edge_in_hse06_ev": 1.26, "below_conduction_edge_in_hse06_ev": 4.66, "above_valence_edge_in_r2scan_ev": 0.55}, {"charges": "0/−1", "above_valence_edge_in_hse06_ev": 4.07, "below_conduction_edge_in_hse06_ev": 1.85, "above_valence_edge_in_r2scan_ev": 3.12}, {"charges": "+2/0", "above_valence_edge_in_hse06_ev": 2.43, "below_conduction_edge_in_hse06_ev": 3.49, "above_valence_edge_in_r2scan_ev": 1.52}], "vertical_levels": [{"from_charge": "+1", "to_charge": "+2", "above_valence_edge_in_hse06_ev": -0.6, "below_conduction_edge_in_hse06_ev": 6.52, "notes_on_hse06": ["Here it lies within the valence band."]}, {"from_charge": "+1", "to_charge": "0", "above_valence_edge_in_hse06_ev": 3.37, "below_conduction_edge_in_hse06_ev": 2.55}, {"from_charge": "0", "to_charge": "+1", "above_valence_edge_in_hse06_ev": -0.18, "below_conduction_edge_in_hse06_ev": 6.1, "notes_on_hse06": ["Here it lies within the valence band."]}, {"from_charge": "−1", "to_charge": "0", "above_valence_edge_in_hse06_ev": 0.62, "below_conduction_edge_in_hse06_ev": 5.3}], "u_by_charge_in_hse06_ev": {"+1": -2.34, "0": 2.81}, "states_in_hse06": [{"charge": "+2", "unpaired_electrons": 0, "lowest_of_the_charges_tried_at_fermi_levels": "below 2.43 eV", "formation_energy_in_r2scan_ev": 6.4, "correction_included_in_hse06_ev": 0.33, "bonds_of_the_added_S": "O at 1.44, O at 1.49, O at 1.49, O at 1.50 Å", "unpaired_electrons_tried_in_either_method": [0], "starts": {"HSE06": 1, "r²SCAN": 8}, "largest_force_ev_per_angstrom": 0.012, "relaxed_positions_of_atoms_that_moved_over_0.15_angstrom": {"Hf1": [8.63, 1.27, 11.38], "Hf2": [5.68, 10.8, 0.24], "Hf5": [3.88, 9.61, 4.58], "Hf9": [10.34, 3.4, 2.28], "Hf10": [7.12, 8.68, 2.89], "O19": [3.08, 6.56, 8.81], "O21": [10.66, 1.35, 3.16], "O28": [8.3, 11.0, 2.85], "O29": [1.47, 7.73, 7.0], "O32": [5.64, 3.01, 10.69], "O35": [6.03, 7.12, 2.47], "O37": [2.21, 1.03, 8.01], "O38": [5.85, 6.55, 5.28], "O41": [5.88, 9.72, 1.77], "O44": [6.64, 1.34, 0.99], "O45": [4.01, 5.17, 10.69], "O46": [11.42, 2.52, 0.56], "O48": [5.79, 9.26, 4.67], "O50": [1.23, 0.12, 1.84], "O51": [11.75, 3.71, 3.68], "O53": [8.42, 1.87, 5.53], "O54": [8.68, 2.54, 7.98], "O56": [8.78, 2.18, 1.58], "O57": [3.29, 10.64, 6.05], "O58": [4.87, 4.96, 3.43], "O59": [1.65, 7.29, 0.37], "O60": [3.69, 11.04, 0.45], "O63": [4.14, 2.04, 6.62], "O66": [5.92, 3.5, 7.79], "O68": [1.62, 4.64, 10.13], "O69": [3.87, 7.97, 11.44], "O71": [3.45, -0.1, 3.15], "O74": [5.65, 4.99, 0.93], "O75": [5.36, 10.07, 10.09], "O78": [7.36, 1.26, 9.82], "O79": [9.03, 3.73, 3.77], "O81": [6.84, 2.24, 3.52], "O82": [2.87, 8.82, 1.76], "O86": [6.82, 4.15, 5.18], "O87": [0.74, 8.61, 4.62], "O89": [3.53, 6.53, 1.63], "Si91": [7.51, 1.46, 2.33], "Si92": [7.81, 3.05, 4.57], "Si94": [2.79, 1.19, 6.51], "Si95": [5.42, 4.53, 11.09], "Si96": [5.47, 5.04, 4.96], "Si104": [5.13, 5.87, 2.15], "Si105": [2.85, 10.62, 1.73], "Si106": [3.0, 5.02, 9.45], "S108": [3.04, 7.67, 0.82]}}, {"charge": "+1", "unpaired_electrons": 1, "carriers": "on or beside the defect", "formation_energy_in_r2scan_ev": 8.89, "correction_included_in_hse06_ev": 0.0, "bonds_of_the_added_S": "O at 1.48, O at 1.53, O at 1.55 Å", "atoms_with_most_spin": [{"atom": "O82", "spin": 0.39, "from_the_added_atom_angstrom": 2.2, "bonds": "Si at 1.68, Hf at 2.20 Å"}, {"atom": "S108", "spin": 0.28}, {"atom": "O69", "spin": 0.12, "from_the_added_atom_angstrom": 1.5, "bonds": "S at 1.48, Hf at 2.37 Å"}], "other_minima": [{"uncorrected_energy_over_this_in_hse06_ev": 0.25, "unpaired_electrons": 1}], "unpaired_electrons_tried_in_either_method": [1], "starts": {"HSE06": 2, "r²SCAN": 20}, "largest_force_ev_per_angstrom": 0.034, "relaxed_positions_of_atoms_that_moved_over_0.15_angstrom": {"Hf2": [5.64, 10.8, 0.26], "Hf9": [10.35, 3.4, 2.25], "Hf10": [7.13, 8.63, 2.86], "O19": [3.1, 6.52, 8.84], "O21": [10.67, 1.36, 3.15], "O28": [8.34, 10.99, 2.82], "O29": [1.46, 7.69, 7.07], "O32": [5.69, 2.95, 10.68], "O35": [6.13, 7.02, 2.45], "O36": [0.82, 7.56, 9.69], "O38": [5.89, 6.48, 5.31], "O41": [5.87, 9.65, 1.74], "O44": [6.66, 1.31, 0.99], "O45": [3.99, 5.02, 10.7], "O46": [11.41, 2.55, 0.53], "O51": [11.75, 3.75, 3.65], "O53": [8.48, 1.82, 5.5], "O54": [8.69, 2.54, 7.93], "O56": [8.8, 2.18, 1.56], "O58": [4.95, 4.89, 3.43], "O59": [1.75, 7.33, 0.44], "O60": [3.71, 11.09, 0.54], "O63": [4.13, 1.96, 6.61], "O66": [5.9, 3.41, 7.79], "O68": [1.6, 4.62, 10.08], "O69": [4.01, 7.8, 11.34], "O72": [1.06, 9.71, 11.26], "O74": [5.7, 4.9, 0.91], "O75": [5.38, 10.09, 10.1], "O78": [7.42, 1.24, 9.79], "O79": [9.05, 3.73, 3.76], "O81": [6.88, 2.22, 3.51], "O86": [6.86, 4.1, 5.22], "O89": [3.63, 6.45, 1.62], "Si91": [7.54, 1.45, 2.31], "Si95": [5.44, 4.46, 11.08], "Si96": [5.51, 4.97, 4.96], "Si104": [5.18, 5.8, 2.13], "Si106": [3.01, 4.96, 9.43], "S108": [3.2, 7.68, 0.83]}}, {"charge": "0", "unpaired_electrons": 0, "carriers": "on or beside the defect", "lowest_of_the_charges_tried_at_fermi_levels": "above 2.43 eV and below 4.07 eV", "formation_energy_in_r2scan_ev": 9.43, "bonds_of_the_added_S": "O at 1.51, O at 1.57, O at 1.60 Å", "unpaired_electrons_tried_in_either_method": [0, 2], "starts": {"HSE06": 1, "r²SCAN": 19}, "largest_force_ev_per_angstrom": 0.014, "relaxed_positions_of_atoms_that_moved_over_0.15_angstrom": {"Hf2": [5.55, 10.8, 0.28], "Hf7": [4.93, 8.27, 9.24], "Hf9": [10.34, 3.39, 2.24], "Hf16": [0.19, 0.54, 0.54], "O18": [3.34, 3.91, 8.24], "O19": [3.06, 6.48, 8.83], "O21": [10.65, 1.36, 3.15], "O28": [8.36, 10.96, 2.79], "O29": [1.44, 7.69, 7.09], "O32": [5.7, 2.89, 10.64], "O35": [6.18, 6.93, 2.4], "O37": [2.25, 0.93, 8.02], "O38": [5.89, 6.45, 5.3], "O41": [5.88, 9.58, 1.69], "O42": [1.71, 1.97, 5.59], "O44": [6.66, 1.26, 0.97], "O45": [3.97, 4.91, 10.67], "O46": [11.39, 2.54, 0.51], "O50": [1.4, 0.77, 2.02], "O51": [11.74, 3.75, 3.65], "O52": [8.49, 8.28, 1.46], "O53": [8.47, 1.8, 5.47], "O54": [8.69, 2.54, 7.89], "O56": [8.8, 2.15, 1.53], "O58": [4.93, 4.88, 3.4], "O59": [1.84, 7.31, 0.33], "O60": [3.66, 11.1, 0.65], "O63": [4.13, 1.95, 6.61], "O64": [7.99, 10.27, 11.26], "O66": [5.89, 3.43, 7.77], "O68": [1.57, 4.58, 10.06], "O69": [4.12, 7.61, 11.17], "O71": [3.85, 0.54, 3.32], "O72": [1.05, 9.73, 11.3], "O74": [5.72, 4.81, 0.89], "O75": [5.4, 10.09, 10.12], "O76": [4.33, 4.44, 5.89], "O77": [10.35, 10.86, 1.04], "O78": [7.45, 1.22, 9.77], "O79": [9.02, 3.71, 3.73], "O81": [6.88, 2.19, 3.47], "O82": [2.67, 9.49, 2.67], "O86": [6.84, 4.06, 5.18], "O89": [3.69, 6.39, 1.52], "Si91": [7.54, 1.41, 2.28], "Si95": [5.43, 4.4, 11.06], "Si96": [5.5, 4.96, 4.93], "Si104": [5.17, 5.75, 2.08], "Si105": [2.96, 11.0, 2.14], "Si106": [2.98, 4.93, 9.42], "S108": [3.34, 7.7, 0.73]}}, {"charge": "−1", "unpaired_electrons": 1, "carriers": "on or beside the defect", "lowest_of_the_charges_tried_at_fermi_levels": "above 4.07 eV", "formation_energy_in_r2scan_ev": 12.55, "correction_included_in_hse06_ev": 0.29, "bonds_of_the_added_S": "O at 1.55, O at 1.58 Å", "atoms_with_most_spin": [{"atom": "S108", "spin": 0.61}, {"atom": "O89", "spin": 0.13, "from_the_added_atom_angstrom": 1.6, "bonds": "S at 1.55, Si at 1.75 Å"}, {"atom": "O59", "spin": 0.12, "from_the_added_atom_angstrom": 1.6, "bonds": "S at 1.58, Si at 1.73 Å"}], "unpaired_electrons_tried_in_either_method": [1], "starts": {"HSE06": 1, "r²SCAN": 23}, "largest_force_ev_per_angstrom": 0.006, "relaxed_positions_of_atoms_that_moved_over_0.15_angstrom": {"Hf1": [8.6, 1.19, 11.35], "Hf7": [5.02, 8.48, 9.32], "O18": [3.3, 3.8, 8.34], "O19": [2.91, 6.35, 8.77], "O24": [9.4, 9.71, 9.07], "O26": [1.16, 6.04, 5.17], "O29": [1.43, 7.79, 7.13], "O32": [5.73, 2.97, 10.67], "O35": [5.89, 7.01, 2.46], "O36": [0.8, 7.54, 9.76], "O37": [2.29, 0.82, 8.0], "O41": [5.87, 9.8, 2.05], "O42": [1.68, 1.92, 5.6], "O43": [7.33, 8.3, 9.77], "O44": [6.65, 1.04, 0.85], "O45": [4.01, 5.07, 10.66], "O46": [11.38, 2.53, 0.57], "O52": [8.31, 8.23, 1.42], "O53": [8.57, 1.82, 5.36], "O56": [8.7, 2.11, 1.54], "O58": [4.84, 4.82, 3.45], "O59": [1.38, 7.24, 0.66], "O60": [3.67, 10.93, 0.51], "O63": [4.12, 1.93, 6.62], "O64": [7.94, 10.26, 11.19], "O66": [5.85, 3.45, 7.82], "O69": [5.08, 8.42, 11.27], "O72": [0.99, 9.67, 11.3], "O74": [5.61, 4.88, 0.94], "O75": [5.48, 10.45, 9.82], "O76": [4.25, 4.43, 5.96], "O80": [2.92, 8.91, 9.06], "O81": [6.81, 2.09, 3.42], "O86": [6.73, 3.91, 5.18], "O89": [3.4, 6.25, 1.71], "Si91": [7.43, 1.28, 2.22], "Si92": [7.77, 2.93, 4.45], "Si95": [5.44, 4.47, 11.08], "Si96": [5.43, 4.88, 4.97], "Si104": [5.01, 5.74, 2.15], "Si106": [2.96, 4.88, 9.47], "S108": [2.95, 7.36, 0.72]}}]}